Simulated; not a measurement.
{"formula": "MgF2", "space_group": "P4_2/mnm", "property": "a dopant's or impurity's charge states, levels and formation energy", "of": {"defect": "Zr on Mg's site"}, "series": ["Guests on Mg's site in MgF2 (P4_2/mnm)", "Zr on Mg's site in different crystals"], "results": {"r²SCAN": {"method": {"name": "r²SCAN supercell at one k-point, searched from several starting structures in PBEsol, corrected for its size, and set against HSE06's band edges, with the energies of the states that are stable or nearly so from a larger supercell of 192 atoms", "program": "VASP 6.6.1 for the supercells and the alignment of the band edges, and our DFT code for the host's permittivities, gap in HSE06 and competing phases, with our own scripts for the search, the relaxations and the size correction", "known_error": "As it's run here, against 33 measured levels of 4d and 5d metals on a site (21 in Si or Ge), this method was 0.18 eV off on average, or 14% of the gap (35% at worst), and mostly too high, where guessing mid-gap is 26% off. Any that it didn't find in the gap (5) count as at its edge. That passed our mark. The tests of the method as it's run here weren't blind: the calculation, and our rules for which values count, were refined after results on those cases had been seen, though nothing was fitted to them. Formation energies were checked only for 8 interstitial 3d metals in Si, and were 0.43 eV (16%) from measured ones on average, and mostly too low.", "formation_energies": "They are VASP's, all lowered by 0.20 eV, which is our DFT code's difference from it on single points at a charge of +2, each with its own elements. That is because VASP's PAW files here are lighter. At a charge of 0 the shifted energy still lies about 0.16 eV below our DFT code's."}, "values": {"host_band_gap_in_HSE06_eV": 9.47, "stable_charges": [2, 1, 0], "transition_levels": [{"charges": "+2/+1", "above_valence_band_eV": 5.26, "below_conduction_band_eV": 4.21}, {"charges": "+1/0", "above_valence_band_eV": 7.79, "below_conduction_band_eV": 1.68}], "formation_energy_with_fermi_level_at_valence_band_top_eV": {"+2": -10.51, "+1": -5.25, "0": 2.54, "-1": 12.14, "-2": 21.78}, "formation_energy_with_fermi_level_in_mid_gap_eV": -1.04, "growth_for_these_energies": {"favours_the_defect": "most", "chemical_potentials_from_elements_at_0_K_eV": {"Zr": 0.0, "Mg": -1.38}, "in_equilibrium_with": ["elemental Zr", "solid MgZrF₆ from the Materials Project"]}, "unpaired_electrons": {"+2": 0, "+1": 1, "0": 2}}, "bader_charges": {"method": "Bader's partition of r²SCAN's density in our DFT code, on VASP's structures and spins, in units of e. They are usually much smaller than formal charges.", "by_the_cell's_charge": {"+2": {"guest": 2.93, "atom_that_it_replaces": 1.8, "nearest_neighbours": [{"element": "F", "count": 6, "mean_charge": -0.8, "in_the_perfect_crystal": -0.9}]}, "+1": {"guest": 2.34, "atom_that_it_replaces": 1.8, "nearest_neighbours": [{"element": "F", "count": 6, "mean_charge": -0.84, "in_the_perfect_crystal": -0.9}]}, "0": {"guest": 1.72, "atom_that_it_replaces": 1.8, "nearest_neighbours": [{"element": "F", "count": 6, "mean_charge": -0.88, "in_the_perfect_crystal": -0.9}]}}}, "second_code": {"method": "Our DFT code repeated the stable states in r²SCAN as single points on VASP's structures and spins, with its own PAW files and its own energies of the elements. It then searched each for a lower electronic state, with the spin free and the atoms held. The structures, the band edges, any change in a larger supercell and any hydrogen-like estimate are taken from the first calculation, so those aren't checked.", "levels_above_valence_band": {"(+2/+1)": {"VASP_eV": 5.26, "dft_eV": 5.38, "difference_as_percent_of_the_gap": 1.2}, "(+1/0)": {"VASP_eV": 7.79, "dft_eV": 7.83, "difference_as_percent_of_the_gap": 0.4}}, "formation_energy_from_the_elements_in_mid_gap": {"dft_eV": 0.33, "difference_as_percent": -37.6}, "search_by_charge": {"+2": "It found no state more than 0.05 eV lower.", "+1": "It found no state more than 0.05 eV lower.", "0": "It found no state more than 0.05 eV lower."}}, "g0w0": {"method": "Our DFT code ran G₀W₀ from r²SCAN, without spin–orbit coupling, on the host's own cell, with a k-mesh of 5×3×3, and on the defect's closed shells, with the supercell's 78 sites and one k-point. A closed shell's quasiparticle gives the level with the atoms held, and our own code corrects that for the cell's size, taking its charge as a point. VASP's energy of the relaxation that follows is added where an electron leaves, and subtracted where one arrives. A level that takes several electrons at once is the mean of its steps. These levels weren't converged in the cell's size or checked against measurements, and a d or f level can depend strongly on the functional from which G₀W₀ starts.", "host's_gap_eV": 12.54, "levels": {"(+2/+1)": {"r²SCAN's_level_as_percent_of_HSE06's_gap": 56, "G₀W₀'s_level_above_its_valence_band_eV": 6.89, "as_percent_of_its_gap": 55, "steps": [{"from_charge": 2, "to_charge": 1, "G₀W₀'s_level_with_the_atoms_held_eV": 8.72, "r²SCAN's_relaxation_energy_eV": 1.7, "change_in_a_larger_supercell_eV": -0.13}]}}}}, "HSE06": {"method": {"name": "HSE06 supercell at one k-point, with the atoms relaxed from where r²SCAN left them after a search in PBEsol, and corrected for its size, with r²SCAN's changes of energy in a larger supercell of 192 atoms", "program": "Our DFT code, after the semilocal runs in VASP 6.6.1, with our own scripts for the search, the relaxations and the size correction", "known_error": "As it's run here, against 33 measured levels of 4d and 5d metals on a site (21 in Si or Ge), this method was 0.12 eV off on average, or 10% of the gap (32% at worst), and mostly too high, where guessing mid-gap is 26% off. Any that it didn't find in the gap (6) count as at its edge. That passed our mark. The tests of the method as it's run here weren't blind: the calculation, and our rules for which values count, were refined after results on those cases had been seen, though nothing was fitted to them."}, "values": {"host_band_gap_eV": 9.47, "stable_charges": [2, 1, 0], "transition_levels": [{"charges": "+2/+1", "above_valence_band_eV": 5.34, "below_conduction_band_eV": 4.12}, {"charges": "+1/0", "above_valence_band_eV": 7.92, "below_conduction_band_eV": 1.55}], "capture_of_a_carrier": {"charge_before": 1, "captures": "hole", "zero_phonon_line_eV": 5.34, "relaxation_energy_eV": 1.66, "mean_phonon_energy_meV": 64, "huang_rhys_factor": 25.7, "classical_barrier_to_nonradiative_capture_eV": 2.05, "emission_peak_if_radiative_eV": 3.69, "emission_width_at_300_K_eV": 0.84}}}, "DD-RSH-CAM": {"method": {"name": "DD-RSH-CAM supercell at one k-point, with the atoms relaxed from where r²SCAN left them after a search in PBEsol, and corrected for its size, with r²SCAN's changes of energy in a larger supercell of 192 atoms", "program": "Our DFT code, after the semilocal runs in VASP 6.6.1, with our own scripts for the search, the relaxations and the size correction", "known_error": "As it's run here, against 31 measured levels of 4d and 5d metals on a site (21 in Si or Ge), this method was 0.17 eV off on average, or 13% of the gap (32% at worst), and mostly too high, where guessing mid-gap is 25% off. Any that it didn't find in the gap (6) count as at its edge. That passed our mark. It gave no value for 2 more. The tests of the method as it's run here weren't blind: the calculation, and our rules for which values count, were refined after results on those cases had been seen, though nothing was fitted to them."}, "values": {"host_band_gap_eV": 14.21, "stable_charges": [2, 1, 0, -2], "transition_levels": [{"charges": "+2/+1", "above_valence_band_eV": 8.45, "below_conduction_band_eV": 5.77}, {"charges": "+1/0", "above_valence_band_eV": 11.09, "below_conduction_band_eV": 3.12}, {"charges": "0/-2", "above_valence_band_eV": 13.27, "below_conduction_band_eV": 0.94}], "capture_of_a_carrier": {"charge_before": 1, "captures": "hole", "zero_phonon_line_eV": 8.45, "relaxation_energy_eV": 1.86, "mean_phonon_energy_meV": 65, "huang_rhys_factor": 28.4, "classical_barrier_to_nonradiative_capture_eV": 5.85, "emission_peak_if_radiative_eV": 6.59, "emission_width_at_300_K_eV": 0.89}}}}, "formation_energy_from_the_elements_in_mid_gap": {"about": "The guest comes from its element at 0 K, and any atom that it replaces returns to its own, so no compound limits their chemical potentials. The Fermi level is in the middle of HSE06's gap, and each method has its own lowest charge there. The elements have r²SCAN's structures and magnetic orders in each method, but for weak moments and moves worth under 0.05 eV, and any change that r²SCAN found in a larger supercell is added in each. Unless it's noted otherwise, the r²SCAN and rev-vdW-DF2 values are VASP's, shifted by our DFT code's difference from it on single points in r²SCAN. The HSE06 value comes from the same code and supercells as its levels, with no dispersion forces. The rev-vdW-DF2 value comes from single points in VASP on r²SCAN's structures and spins, at each charge within 0.5 eV of the lowest in r²SCAN. HSE06's and rev-vdW-DF2's formation energies haven't been checked against measurements. HSE06's value rests on elemental Zr, and a hybrid is poorly suited to a metal with partly filled d bands.", "r²SCAN": {"program": "VASP, shifted towards our DFT code", "charge": 2, "energy_eV": 0.33}, "HSE06": {"program": "our DFT code", "charge": 2, "energy_eV": 0.21, "by_charge_with_fermi_level_at_valence_band_top_eV": {"+2": -9.25, "+1": -3.91, "0": 4.01}}, "rev-vdW-DF2": {"program": "VASP, shifted towards our DFT code", "charge": 2, "energy_eV": 0.55}, "agreement": {"on_the_sign": "they agree", "spread_eV": 0.34, "spread_as_percent_of_the_mean_size": 94}}, "explaining_quantities": {"about": "These are for the first supercell, and the charges that came out stable, except those whose energy is only an estimate. Each functional relaxes from the last one's structure, and stops once it's predicted to gain under 8 meV more (16 in r²SCAN, after its first step), so distances may be a few hundredths of an Å off its own minimum, or still the last one's. One k-point can split bonds that should be equal, by as much as 6% for a soft centre in a narrow gap, and so a splitting of that size doesn't show a real distortion. A guest's move off its site may be false too. Orbitals are Kohn–Sham ones at the supercell's one k-point, which misses the band edges, and count from that functional's own valence-band top with no correction for the cell's charge, so they aren't transition levels. The nearest atoms needn't all be bonded.", "host_band_edges_on_r²SCAN's_structure_with_the_mean_potentials_aligned": {"r²SCAN": {"valence_band_top_eV": 0.0, "conduction_band_bottom_eV": 8.05}, "HSE06": {"valence_band_top_eV": -1.13, "conduction_band_bottom_eV": 8.34}}, "host_static_permittivity_in_r²SCAN_principal_values": [4.6, 5.4, 5.4], "r²SCAN": {"moments_and_shares": "within VASP's atomic spheres", "nearest_atoms_of_the_replaced_atom_Å": {"F": [1.98, 1.98, 1.99, 1.99, 1.99, 1.99]}, "by_charge": {"+2": {"no_atom_moved_in_this_functional": true, "nearest_atoms_Å": {"F": [2.0, 2.01, 2.02, 2.02, 2.02, 2.02]}, "guest_off_its_site_Å": 0.01, "largest_move_of_a_host_atom_Å": 0.17, "the_cell's_moment_μB": 0, "highest_filled_orbital": {"eV": -0.21, "percent_on_the_guest": 0}, "lowest_empty_orbital": {"eV": 5.2, "percent_on_the_guest": 88}}, "+1": {"nearest_atoms_Å": {"F": [2.07, 2.07, 2.15, 2.15, 2.16, 2.16]}, "guest_off_its_site_Å": 0.0, "largest_move_of_a_host_atom_Å": 0.19, "the_cell's_moment_μB": 1, "moment_on_the_guest_μB": 0.75, "highest_filled_orbital": {"eV": 5.39, "percent_on_the_guest": 90}, "lowest_empty_orbital": {"eV": 6.58, "percent_on_the_guest": 88}}, "0": {"nearest_atoms_Å": {"F": [2.16, 2.16, 2.2, 2.2, 2.27, 2.27]}, "guest_off_its_site_Å": 0.0, "largest_move_of_a_host_atom_Å": 0.34, "the_cell's_moment_μB": 2, "moment_on_the_guest_μB": 1.38, "highest_filled_orbital": {"eV": 7.24, "percent_on_the_guest": 89}, "lowest_empty_orbital": {"eV": 8.2, "percent_on_the_guest": 90}}}}, "HSE06": {"moments_and_shares": "Hirshfeld's and Voronoi's, in our DFT code", "nearest_atoms_of_the_replaced_atom_Å": {"F": [1.98, 1.98, 1.99, 1.99, 1.99, 1.99]}, "by_charge": {"+2": {"nearest_atoms_Å": {"F": [2.0, 2.0, 2.01, 2.01, 2.01, 2.01]}, "guest_off_its_site_Å": 0.01, "largest_move_of_a_host_atom_Å": 0.17, "the_cell's_moment_μB": 0, "highest_filled_orbital": {"eV": -0.21, "percent_on_the_guest": 0}, "lowest_empty_orbital": {"eV": 7.0, "percent_on_the_guest": 68}}, "+1": {"nearest_atoms_Å": {"F": [2.05, 2.05, 2.12, 2.12, 2.13, 2.14]}, "guest_off_its_site_Å": 0.01, "largest_move_of_a_host_atom_Å": 0.16, "the_cell's_moment_μB": 1, "moment_on_the_guest_μB": 0.8, "highest_filled_orbital": {"eV": 6.11, "percent_on_the_guest": 71}, "lowest_empty_orbital": {"eV": 8.65, "percent_on_the_guest": 68}}, "0": {"nearest_atoms_Å": {"F": [2.15, 2.15, 2.18, 2.18, 2.24, 2.24]}, "guest_off_its_site_Å": 0.0, "largest_move_of_a_host_atom_Å": 0.3, "the_cell's_moment_μB": 2, "moment_on_the_guest_μB": 1.53, "highest_filled_orbital": {"eV": 8.05, "percent_on_the_guest": 68}, "lowest_empty_orbital": {"eV": 10.08, "percent_on_the_guest": 3}}}}, "DD-RSH-CAM": {"moments_and_shares": "Hirshfeld's and Voronoi's, in our DFT code", "nearest_atoms_of_the_replaced_atom_Å": {"F": [1.99, 1.99, 1.99, 1.99, 1.99, 1.99]}, "by_charge": {"+2": {"nearest_atoms_Å": {"F": [2.0, 2.0, 2.0, 2.0, 2.0, 2.0]}, "guest_off_its_site_Å": 0.01, "largest_move_of_a_host_atom_Å": 0.18, "the_cell's_moment_μB": 0, "highest_filled_orbital": {"eV": -0.21, "percent_on_the_guest": 0}, "lowest_empty_orbital": {"eV": 11.98, "percent_on_the_guest": 67}}, "+1": {"nearest_atoms_Å": {"F": [2.05, 2.05, 2.11, 2.11, 2.13, 2.13]}, "guest_off_its_site_Å": 0.01, "largest_move_of_a_host_atom_Å": 0.16, "the_cell's_moment_μB": 1, "moment_on_the_guest_μB": 0.81, "highest_filled_orbital": {"eV": 7.24, "percent_on_the_guest": 73}, "lowest_empty_orbital": {"eV": 13.77, "percent_on_the_guest": 67}}, "0": {"nearest_atoms_Å": {"F": [2.17, 2.17, 2.22, 2.22, 2.23, 2.24]}, "guest_off_its_site_Å": 0.01, "largest_move_of_a_host_atom_Å": 0.26, "the_cell's_moment_μB": 2, "moment_on_the_guest_μB": 1.59, "highest_filled_orbital": {"eV": 9.26, "percent_on_the_guest": 72}, "lowest_empty_orbital": {"eV": 14.82, "percent_on_the_guest": 2}}, "-2": {"nearest_atoms_Å": {"F": [2.22, 2.27, 2.28, 2.29, 2.29, 2.43]}, "guest_off_its_site_Å": 0.41, "largest_move_of_a_host_atom_Å": 2.27, "the_cell's_moment_μB": 2, "moment_on_the_guest_μB": 1.55, "highest_filled_orbital": {"eV": 9.62, "percent_on_the_guest": 73}, "lowest_empty_orbital": {"eV": 15.08, "percent_on_the_guest": 3}}}}}, "structure": {"host": {"relaxed_in": "r²SCAN", "relaxed_by": "our DFT code", "cell": {"a": 4.619, "c": 3.045}, "sites": [["Mg", "2a", 0, 0, 0], ["F", "4f", 0.303, 0.303, 0]], "starting_structure": "a measured one from the Crystallography Open Database"}, "defect_in_r²SCAN": {"supercell_vectors_Å": [[9.239, 0.0, -3.045], [0.0, 4.619, -9.134], [4.619, 9.239, 0.0]], "the_16_nearest_atoms_from_the_guest_by_charge_Å": {"+2": [["F", 1.43, 1.4, 0.0], ["F", -1.42, -1.42, 0.01], ["F", -0.91, 0.9, -1.56], ["F", -0.91, 0.89, 1.57], ["F", 0.92, -0.91, -1.55], ["F", 0.92, -0.92, 1.55], ["Mg", 0.01, -0.01, -3.21], ["Mg", 0.01, -0.02, 3.22], ["F", -1.34, 3.1, 0.01], ["F", 1.37, -3.14, 0.0], ["F", -3.15, 1.34, 0.01], ["F", 3.18, -1.37, -0.01], ["F", 1.4, 1.37, 3.0], ["F", -1.38, -1.4, -3.0], ["F", 1.42, 1.37, -3.0], ["F", -1.39, -1.39, 3.0]], "+1": [["F", 1.47, 1.46, 0.0], ["F", -1.47, -1.46, 0.01], ["F", 0.94, -0.93, -1.7], ["F", -0.93, 0.93, -1.7], ["F", 0.93, -0.93, 1.71], ["F", -0.94, 0.93, 1.71], ["Mg", 0.0, 0.0, -3.19], ["Mg", 0.0, 0.0, 3.2], ["F", -1.37, 3.15, 0.01], ["F", 1.37, -3.15, 0.0], ["F", 3.17, -1.36, 0.0], ["F", -3.18, 1.36, 0.01], ["F", -1.41, -1.41, -3.03], ["F", 1.42, 1.4, -3.03], ["F", 1.41, 1.41, 3.04], ["F", -1.42, -1.4, 3.04]], "0": [["F", 1.6, 1.45, -0.06], ["F", -1.6, -1.45, 0.06], ["F", 0.92, -0.97, 1.74], ["F", -0.92, 0.97, -1.75], ["F", -1.1, 0.85, 1.79], ["F", 1.1, -0.84, -1.79], ["Mg", -0.03, -0.01, 3.16], ["Mg", 0.03, 0.01, -3.16], ["F", -3.19, 1.37, -0.02], ["F", 3.2, -1.37, 0.01], ["F", 1.41, -3.19, -0.02], ["F", -1.41, 3.19, 0.02], ["F", 1.39, 1.41, 3.04], ["F", -1.39, -1.41, -3.05], ["Mg", 2.33, -2.33, 1.53], ["Mg", -2.33, 2.33, -1.54]]}}}, "notes": {"on all the methods": ["Charges from +2 to −2 were calculated, in a supercell of 78 atoms whose images lie 9.7 Å apart. There, at one mean-value k-point, away from Γ, VASP relaxed 66 defect structures with PBEsol, and then, with r²SCAN, the best at each charge that the defect held. A relaxation stops, often at its first step in the second functional, once it is predicted to gain under 4 meV more in the first or 8 meV in the second (16 after its first step), and that gain is counted. One that runs out of steps may have up to 50 meV left. The size correction (after Kumagai and Oba) uses a static permittivity of 4.6 to 5.4 by axis. Of the structures in PBEsol, 36 began from random distortions, at charges of +2, +1, 0, −1 and −2. Where PBEsol left other forms near the best there, the lowest few were relaxed in r²SCAN too. Last, three in PBEsol began from the best structure of a nearby charge. That stage found no clearly lower state that is counted. Since the first supercell's size can decide between close structures, three more of them, at a charge of +2, were relaxed in r²SCAN in a larger one too. No clearly lower state came of that.", "Only the nearest neighbours are listed, so longer bonds may be left out.", "Every value leaves out spin–orbit coupling, which in r²SCAN hardly changes the host's gap.", "The host was relaxed with its symmetry kept. On a coarser k-mesh that both codes took, VASP's gap with the supercell's PAW files differs from our DFT code's in HSE06 by −0.035 eV (−0.4%), and in DD-RSH-CAM by −0.087 eV (−0.6%). The conduction-band bottom is set by our DFT code's gap, so depths below it from VASP's cells would change by as much against VASP's own.", "DD-RSH-CAM's share of exact exchange comes from the electronic permittivity in r²SCAN, and wasn't made self-consistent. Fitted to the screening in the random-phase approximation on r²SCAN's bands, its inverse range is 1.53 Å⁻¹.", "The search can still miss a lower structure. In 91 settled defects of a random sample, twelve further random starting structures at each charge that they held lowered the least energy at some Fermi level by over 0.1 eV in 11, in r²SCAN's first supercell. The median of those falls was 0.4 eV (17% of the gap), and the largest 1.9 eV. Counting unstable charges too, 27 of 424 states fell by over 0.1 eV. This record's values include no such further random structures.", "To scale any error here, 0.1 eV is 1.1% of this crystal's gap in HSE06. The tests and other runs of ours that the methods' notes cite mostly used earlier builds of the programs."], "on r²SCAN": ["Aligned by the mean electrostatic potential, HSE06's valence-band top lies 1.13 eV below r²SCAN's, and its conduction-band bottom 0.29 eV above r²SCAN's, whose gap is 8.05 eV with the supercell's settings. Unless it is said below, a deep level stays put while those edges move, so its depth changes by that edge's shift.", "With r²SCAN, VASP also relaxed the states that are stable or nearly so in a larger supercell, of 192 atoms whose images lie 13.1 Å apart, and corrected them likewise. That changed their energies by +0.14 eV at +2, +0.01 eV at +1, −0.02 eV at 0, +0.01 eV at −1 and +0.07 eV at −2. The results include those changes, while the structures and the relaxation that follows a capture are the first cell's. Any other charge takes the change of the nearest one that was repeated. Counting from the valence-band top, the first cell alone gave (+2/+1) at 5.39 eV; (+1/0) at 7.81 eV. A still larger cell might move (+2/+1) and the formation energy by up to as much again, either way.", "No negative state was found to be stable in the gap (though the crossing (0/−1) lies only 0.13 eV inside the conduction band).", "At a charge of +2, it has 6 F at 2.01 Å, where Mg had 6 F at 1.99 Å. At a charge of +1, with one unpaired electron and 92% of the atoms' spin on one Zr, it has 6 F at 2.07 to 2.16 Å, where Mg had 6 F at 1.99 Å. At a charge of 0, with two unpaired electrons and 93% of the atoms' spin on one Zr, it has 6 F at 2.16 to 2.27 Å, where Mg had 6 F at 1.99 Å.", "Of that relaxation, 0.70 eV is the correction for the cell's size, mostly for the ions' polarisation beyond it. The motion and its forces are only those within the cell. By the forces that set off that motion, the phonons' mean energy is 63 meV, and so the Huang–Rhys factor is 28. That makes the band 0.79 eV wide at half its height in the cold, and 0.86 eV at 300 K. The two states' parabolas cross 1.7 eV up, which is the classical barrier to capture without light. Any error in HSE06's gap passes into these energies. Stiff modes rule the phonons' mean energy, so the Huang–Rhys factor is a lower bound. This isn't the light of a transition within Zr's own d or f shells, which wasn't calculated. The hole is taken from its band's edge, though by this method it first traps itself in this crystal, by 1.42 eV, which would lower the zero-phonon line by as much. In our tests of an earlier version of this method in GaN, emission peaks were 0.15 to 0.9 eV too low, or 4 to 26% of its gap.", "Where Zr has a partly filled d or f shell, its levels are less sure, since r²SCAN misplaces such a shell.", "F₂ is taken as no richer than at 1000 K and 1 bar, and all else is at 0 K.", "The size correction reaches 2.0 eV in the first supercell, so the energy at a charge of +2 is less sure. HSE06 often makes so wide a gap too narrow, by a few tenths of an eV or, in the widest, by over 2 eV, so levels may lie further from one edge or both than is given, and one just inside the true gap may be missed. The edges' error also passes into the formation energies of charged states, and of those with a shallow or localised carrier.", "The chemical potentials rest on energies at 0 K in r²SCAN, by our DFT code, of the elements, the host and any competing phases, each relaxed within its symmetry and searched for lower magnetic states in small cells. Those phases were picked from lists of known and predicted crystals by earlier calculations and learned potentials' estimates, so one may have been missed. Unmeasured cells that seem to be only the host with a little of the guest weren't counted.", "The potentials depend on a compound of which our lists have no measured structure. If it isn't really so stable, the defect would usually cost less."], "on HSE06": ["Our DFT code then relaxed the perfect cell and six of the defect's structures in HSE06, on the same lattice. The perfect cell's atoms hardly moved. The valence-band top and the gap of 9.47 eV are HSE06's by our DFT code for the crystal's own cell, whose atoms were relaxed likewise, but on a k-mesh and with its symmetry kept. That hardly changed the gap.", "At each structure's end our DFT code searched for a lower electronic state, with the net spin free. The atoms were held in that search, so it can miss a state that is lower only once they have moved. For the states that count it found none more than 0.03 eV lower.", "With r²SCAN, VASP also relaxed the states that are stable or nearly so in a larger supercell, of 192 atoms whose images lie 13.1 Å apart, and corrected them likewise. That changed their energies by +0.14 eV at +2, +0.01 eV at +1, −0.02 eV at 0, +0.01 eV at −1 and +0.07 eV at −2. HSE06 wasn't run in that cell, and its energies at those charges are given the same changes. A still larger cell might move a level by up to as much again, either way. Any other charge takes the change of the nearest one that was repeated.", "As the Fermi level rises through the gap, the defect's charge goes from +2 to +1, then 0. (+2/+1) lies 5.34 eV above the valence-band top and 4.12 eV below the conduction-band bottom. (+1/0) lies 7.92 eV above the valence-band top and 1.55 eV below the conduction-band bottom. No negative state was found to be stable in the gap (though the crossing (0/−1) lies only 0.16 eV inside the conduction band).", "At a charge of +2, it has 6 F at 2.01 Å, where Mg had 6 F at 1.99 Å. At a charge of +1, with one unpaired electron and 79% of the atoms' spin on one Zr, it has 6 F at 2.05 to 2.14 Å, where Mg had 6 F at 1.99 Å. At a charge of 0, with two unpaired electrons and 77% of the atoms' spin on one Zr, it has 6 F at 2.15 to 2.24 Å, where Mg had 6 F at 1.99 Å.", "The defect's own relaxation in HSE06 gained 0.01 eV at +2, 0.04 eV at +1, 0.01 eV at 0, 0.03 eV at −1 and 0.02 eV at −2.", "At a charge of +1 the defect can capture a hole from the valence-band top, which frees 5.34 eV. The atoms then move, by 1.7 amu^½ Å in mass-weighted distance, and give 1.66 eV to phonons, so the emission peaks at 3.69 eV. Of that relaxation, 0.69 eV is the correction for the cell's size, mostly for the ions' polarisation beyond it. The motion and its forces are only those within the cell. By the forces that set off that motion, the phonons' mean energy is 64 meV, and so the Huang–Rhys factor is 26. That makes the band 0.77 eV wide at half its height in the cold, and 0.84 eV at 300 K. The two states' parabolas cross 2.1 eV up, which is the classical barrier to capture without light. Any error in HSE06's gap passes into these energies. Stiff modes rule the phonons' mean energy, so the Huang–Rhys factor is a lower bound. This isn't the light of a transition within Zr's own d or f shells, which wasn't calculated. This hybrid's light, as it's calculated here, wasn't checked against measurement.", "Where Zr has a partly filled d or f shell, its levels are less sure, since its starting structures and spins come from semilocal functionals, and a hybrid too can misplace such a shell.", "HSE06 often makes so wide a gap too narrow, by a few tenths of an eV or, in the widest, by over 2 eV, so levels may lie further from one edge or both than is given, and one just inside the true gap may be missed."], "on DD-RSH-CAM": ["Our DFT code then relaxed the perfect cell and six of the defect's structures in DD-RSH-CAM, on the same lattice. The perfect cell's atoms moved by up to 0.01 Å, which gained 0.03 eV, and the defect's structures were given the same moves beforehand. The valence-band top and the gap of 14.21 eV are DD-RSH-CAM's by our DFT code for the crystal's own cell, whose atoms were relaxed likewise, but on a k-mesh and with its symmetry kept. That widened the gap by 0.01 eV. DD-RSH-CAM's share of exact exchange falls from 100% at short range to 51% at long range, which is the inverse of the crystal's electronic permittivity, and is half way between at 0.3 Å.", "At each structure's end our DFT code searched for a lower electronic state, with the net spin free. The atoms were held in that search, so it can miss a state that is lower only once they have moved. For the states that count it found none more than 0.03 eV lower.", "With r²SCAN, VASP also relaxed the states that are stable or nearly so in a larger supercell, of 192 atoms whose images lie 13.1 Å apart, and corrected them likewise. That changed their energies by +0.14 eV at +2, +0.01 eV at +1, −0.02 eV at 0, +0.01 eV at −1 and +0.07 eV at −2. DD-RSH-CAM wasn't run in that cell, and its energies at those charges are given the same changes. A still larger cell might move a level by up to as much again, either way. Any other charge takes the change of the nearest one that was repeated.", "As the Fermi level rises through the gap, the defect's charge goes from +2 to +1, then 0, then −2. (+2/+1) lies 8.45 eV above the valence-band top and 5.77 eV below the conduction-band bottom. (+1/0) lies 11.09 eV above the valence-band top and 3.12 eV below the conduction-band bottom. (0/−2) lies 13.27 eV above the valence-band top and 0.94 eV below the conduction-band bottom. It takes more than one electron at once (negative U), and there the charge −1 lies 0.26 eV higher.", "That puts (+2/+1) 4.20 eV and (+1/0) 1.68 eV below HSE06's conduction-band bottom.", "At a charge of +2, it has 6 F at 2.00 Å, where Mg had 6 F at 1.99 Å. At a charge of +1, with one unpaired electron and 81% of the atoms' spin on one Zr, it has 6 F at 2.05 to 2.13 Å, where Mg had 6 F at 1.99 Å. At a charge of 0, with two unpaired electrons and 80% of the atoms' spin on one Zr, it has 6 F at 2.17 to 2.24 Å, where Mg had 6 F at 1.99 Å. At a charge of −2, with two unpaired electrons and 77% of the atoms' spin on one Zr, it has 6 F at 2.22 to 2.43 Å, where Mg had 6 F at 1.99 Å, and lies 0.4 Å off the site, and one F atom has moved 2.3 Å off its site.", "The defect's own relaxation in DD-RSH-CAM gained 0.05 eV at +2, 0.05 eV at +1, 0.08 eV at 0, 0.05 eV at −1 and 0.05 eV at −2.", "At a charge of +1 the defect can capture a hole from the valence-band top, which frees 8.45 eV. The atoms then move, by 1.7 amu^½ Å in mass-weighted distance, and give 1.86 eV to phonons, so the emission peaks at 6.59 eV. Of that relaxation, 0.73 eV is the correction for the cell's size, mostly for the ions' polarisation beyond it. The motion and its forces are only those within the cell. By the forces that set off that motion, the phonons' mean energy is 65 meV, and so the Huang–Rhys factor is 28. That makes the band 0.82 eV wide at half its height in the cold, and 0.89 eV at 300 K. The two states' parabolas cross 5.9 eV up, which is the classical barrier to capture without light. Any error in DD-RSH-CAM's gap passes into these energies. Stiff modes rule the phonons' mean energy, so the Huang–Rhys factor is a lower bound. This isn't the light of a transition within Zr's own d or f shells, which wasn't calculated. This hybrid's light, as it's calculated here, wasn't checked against measurement.", "Where Zr has a partly filled d or f shell, its levels are less sure, since its starting structures and spins come from semilocal functionals, and a hybrid too can misplace such a shell.", "In our tests on seven alkali halides, DD-RSH-CAM's gap was within 0.45 eV of the measured one in five, and 0.8 and 1.3 eV too wide in the two fluorides. So this gap may be too wide, and levels may lie nearer one edge or both than is given."]}, "run_times": ["HSE06 single point, with a search for lower states, in our DFT code, 2 runs (78 atoms): 89 to 225 s each on 8 vCPUs (AMD EPYC).", "HSE06 relaxation, with a search for lower states, in our DFT code, 7 runs (78 atoms): 119 to 2,576 s each on 8 vCPUs (AMD EPYC, Intel Xeon).", "HSE06 band edges of the host in our DFT code (6 atoms): 5 s on 16 vCPUs (AMD EPYC).", "HSE06 relaxation of the host's own cell in our DFT code (6 atoms): 10 s on 8 vCPUs (AMD EPYC).", "HSE06 band edges of the host in our DFT code (6 atoms): 11 s on 8 vCPUs (AMD EPYC).", "DD-RSH-CAM single point, with a search for lower states, in our DFT code, 2 runs (78 atoms): 207 to 546 s each on 8 vCPUs (AMD EPYC, Intel Xeon).", "DD-RSH-CAM relaxation, with a search for lower states, in our DFT code, 7 runs (78 atoms): 270 to 4,711 s each on 8 vCPUs (AMD EPYC, Intel Xeon).", "DD-RSH-CAM band edges of the host in our DFT code (6 atoms): 10 s on 16 vCPUs (AMD EPYC).", "DD-RSH-CAM relaxation of the host's own cell in our DFT code (6 atoms): 80 s on 8 vCPUs (Intel Xeon).", "DD-RSH-CAM band edges of the host in our DFT code (6 atoms): 14 s on 8 vCPUs (AMD EPYC).", "HSE06 single point of a reference in our DFT code, 2 runs (2 atoms): 24 to 41 s each on 8 vCPUs (AMD EPYC).", "r²SCAN single point, with a search for lower states, in our DFT code, 4 runs (78 atoms): 30 to 117 s each on 8 vCPUs (AMD EPYC).", "r²SCAN single point of a reference in our DFT code, 2 runs (2 atoms): 4 to 8 s each on 8 vCPUs (AMD EPYC).", "G₀W₀ of the host in our DFT code (6 atoms): 6 s on 16 vCPUs (AMD EPYC).", "G₀W₀ of a doped supercell in our DFT code (78 atoms): 91 s on 16 vCPUs (Intel Xeon)."]}